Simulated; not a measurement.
{"formula": "La4Rh3", "space_group": "R-3m", "property": "plasma frequency and Fermi velocity", "method": {"name": "r²SCAN", "program": "The DFT code and BoltzTraP2 26.3.1", "known_error": "In our tests on 28 metals, its plasma frequencies missed the measured ones by 13% in the median and were mostly too high, most of all in the magnets Fe and FeSn, at 1.7 and 2.6 times the measured."}, "notes": ["BoltzTraP2 interpolated the bands from 826 irreducible k-points. The sums over the Fermi surface are at 300 K, without spin–orbit coupling. The plasma frequency is Drude's, unscreened. All electrons are taken to have one mean free path λ, which isn't calculated. Correlations that make electrons heavier are left out."], "values": {"plasma_frequency_eV": 3.09, "rms_fermi_velocity_1e5_m_per_s": 5.21, "resistivity_times_mean_free_path_1e-16_ohm_m2": 28.6, "lowest_plasma_frequency_eV": 2.65, "highest_plasma_frequency_eV": 3.29, "resistivity_times_mean_free_path_along_best_axis_1e-16_ohm_m2": 25.5, "resistivity_times_mean_free_path_along_worst_axis_1e-16_ohm_m2": 37.7}, "structure": {"cell": {"a": 4.997, "c": 25.071}, "sites": [["La", "6c", 0, 0, 0.1249], ["La", "6c", 0, 0, 0.3751], ["Rh", "3a", 0, 0, 0], ["Rh", "6c", 0, 0, 0.2477]], "relaxed_in": "r²SCAN", "starting_structure": "a calculated one from the Alexandria database"}, "ground_state": {"method": "r²SCAN", "program": "dft", "energy_above_hull_meV_per_atom": 82, "magnetic_order": "none"}, "notes_on_the_results": {"notes": ["The plasma frequency is 3.29 eV in the ab plane and 2.65 along c, with a root mean square of 3.09. On their own k-mesh, these sums have 0.35 states per eV and atom at the Fermi level.", "The resistivity times λ is 25.5 × 10⁻¹⁶ Ω m² in the ab plane and 37.7 along c, with a harmonic mean of 28.6.", "The remaining notes are on the crystal's structure and ground state.", "The crystal lies 82 meV per atom above another structure of this formula, a measured one (COD 1541074) in space group I-43d."]}, "run_times": {"this_property": ["r²SCAN single point with band energies, 2 runs (7 atoms, 256 k-points): 22 s (bands at 58 k-points) and 31 s (bands at 132 k-points) on 4 vCPUs (Intel Xeon).", "r²SCAN single point with band energies, 5 runs (7 atoms, 256 k-points): from 12 s (bands at 320 k-points) to 27 s (bands at 826 k-points) on 16 vCPUs (Intel Xeon), summing to 85 s.", "BoltzTraP2, band interpolation and Boltzmann transport, 4 runs (7 atoms, 5 bands): from 5 s (58 irreducible k-points) to 6 s (826 irreducible k-points) on 4 vCPUs (AMD EPYC), summing to 21 s.", "Together these used 28 vCPU-minutes."]}}